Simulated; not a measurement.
{"formula": "InAl(BO3)2", "space_group": "R-3", "property": "elastic stiffness", "method": {"name": "r²SCAN, from the stresses under strains of about 1% with the atoms relaxed, at 0 K", "program": "dft", "known_error": "In our tests of r²SCAN on semiconductors and insulators without moments, the bulk modulus was typically 6% from the measured one (167 crystals), and the shear modulus 4%, mostly too high (57)."}, "notes": ["The constants are the independent ones, in Voigt's notation, with x along a and y in the plane of a and b.", "The first three moduli are a polycrystal's, as Hill's means of Reuss's and Voigt's bounds, and they give the sound speeds and the Debye temperature. The hydrostatic bulk modulus is a single crystal's, in the limit of zero pressure. The minimum conductivity is Cahill's estimate of what vibrations alone would carry in the same solid fully disordered, at high temperature, and isn't the crystal's.", "An elastically stable crystal can still have unstable vibrations.", "The remaining notes are on the crystal's structure and ground state.", "The gap in r²SCAN is typically 20 to 30% too narrow, by our tests."], "values": {"bulk_modulus_GPa": 199, "shear_modulus_GPa": 107, "young_modulus_GPa": 272, "poisson_ratio": 0.27, "elastically_stable": true, "elastic_constants_GPa": {"C11": 428, "C12": 145, "C13": 113, "C33": 257, "C44": 87.0, "C14": 22.4, "C15": -14.9}, "density_g_per_cm3": 4.72, "hydrostatic_bulk_modulus_GPa": 192, "bulk_modulus_bounds_GPa": [192, 206], "shear_modulus_bounds_GPa": [101, 113], "universal_anisotropy_index": 0.66, "bulk_over_shear_modulus": 1.86, "young_moduli_along_x_y_z_GPa": [341, 341, 213], "linear_compressibilities_along_x_y_z_per_TPa": [1.18, 1.18, 2.85], "longitudinal_sound_speed_km_per_s": 8.5, "transverse_sound_speed_km_per_s": 4.75, "mean_sound_speed_km_per_s": 5.29, "debye_temperature_K": 754, "minimum_lattice_thermal_conductivity_W_per_m_K": 2.3}, "structure": {"cell": {"a": 4.647, "c": 14.637}, "sites": [["In", "3a", 0, 0, 0], ["Al", "3b", 0, 0, 0.5], ["B", "6c", 0, 0, 0.2421], ["O", "18f", 0.0233, 0.387, 0.9103]], "relaxed_in": "r²SCAN", "starting_structure": "a calculated one, made by putting other elements into a structure from the Materials Project or the Crystallography Open Database and relaxing it with the learned potential PET-OMat"}, "ground_state": {"method": "r²SCAN", "program": "dft", "energy_above_hull_meV_per_atom": 0, "magnetic_order": "none"}, "run_times": {"this_property": ["r²SCAN relaxation in a fixed cell for the elastic constants, 4 runs (10 atoms, 200 k-points, 4 steps): 5 to 16 s each on 16 vCPUs, summing to 46 s."]}}